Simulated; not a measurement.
{"formula": "YPd14Au", "space_group": "P4/mmm", "property": "relaxed structure and formation energy", "method": {"name": "r²SCAN", "program": "dft", "known_error": "On alloys and other crystals with few anions or none in our tests, it missed measured formation enthalpies by 0.05 eV per atom and volumes by 1.5% on average. Its competing phases and elements may have used any of our builds. Put on one zero, their energies agreed within 0.13 meV per atom in nine of ten, but about one magnetic run in fifty ended in another state."}, "notes": ["A learned potential took the relaxation's first steps, and DFT finished it. No distortion of lower symmetry was looked for, except any that an order of spins or orbitals brings, so the crystal may be unstable against one.", "The values with spin–orbit coupling rest on a further run, with no atom moved. All the others leave it out.", "The hull is built from a list of measured and predicted phases of these elements, in the same method. Most of those were relaxed by a learned potential and then loosely by DFT, which in a few left the potential's cell as it was.", "In our tests the cohesive energies of 22 transition metals missed by 0.4 eV per atom on average, and a compound carries its elements' errors in proportion.", "The states at the Fermi level are averaged over about 0.1 eV.", "A label such as Pd1 counts that element's sites, in the structure's order.", "The formation energy is relative to hcp Y (ferromagnetic in r²SCAN, unlike the real metal; the moments lower that metal by about 40 meV per Y atom), fcc Pd (ferromagnetic in r²SCAN, unlike the real metal; the moments lower that metal by about 10 meV per Pd atom) and fcc Au.", "Our list of phases has no other structure of this formula, so none was compared."], "values": {"formation_energy_eV_per_atom": -0.23, "energy_above_hull_meV_per_atom": 13, "cohesive_energy_eV_per_atom": 4.29, "band_gap_eV": 0.0, "states_at_fermi_level_per_eV_per_atom": 1.31, "unenhanced_sommerfeld_coefficient_mJ_per_K2_per_mol_of_atoms": 3.08, "density_g_per_cm3": 11.8, "volume_Å3_per_atom": 15.62, "magnetic_order": "none", "formation_energy_with_spin_orbit_eV_per_atom": -0.232, "band_gap_with_spin_orbit_eV": 0.0, "states_at_fermi_level_with_spin_orbit_per_eV_per_atom": 1.28, "dimensions_of_bonding": 3, "is_polar": false, "nearest_neighbours_Å": {"Pd–Pd": 2.77, "Pd–Au": 2.79, "Y–Pd": 2.79}, "neighbours": {"Y": "12 Pd (4 at 2.79 and 8 at 2.85 Å) [cuboctahedron]", "Pd1, Pd2 and Pd3": "12 Pd at 2.77 to 2.79 Å [cuboctahedron]", "Pd4": "2 Y at 2.79 Å, 2 Au at 2.79 Å and 8 Pd at 2.85 Å [cuboctahedron]", "Pd5": "10 Pd at 2.77 to 2.85 Å, 1 Au at 2.84 Å and 1 Y at 2.85 Å [cuboctahedron]", "Au": "12 Pd (4 at 2.79 and 8 at 2.84 Å) [cuboctahedron]"}, "shortest_distances_of_other_pairs_Å": {"Y–Au": 3.95}, "lowest_mixture_of_other_formulas": [{"formula": "Pd", "share_of_atoms": 0.469}, {"formula": "YPd6Au2", "space_group": "P4_2/mnm", "share_of_atoms": 0.281, "formation_energy_eV_per_atom": -0.463, "structure_is_from": "Alexandria"}, {"formula": "YPd7", "space_group": "Fm-3m", "share_of_atoms": 0.25, "formation_energy_eV_per_atom": -0.448, "structure_is_by_analogy": true}], "energy_above_that_mixture_meV_per_atom": 13}, "structure": {"cell": {"a": 5.589, "c": 8.002}, "sites": [["Y", "1a", 0, 0, 0], ["Pd", "1b", 0, 0, 0.5], ["Pd", "1d", 0.5, 0.5, 0.5], ["Pd", "2e", 0, 0.5, 0.5], ["Pd", "2f", 0, 0.5, 0], ["Pd", "8r", 0.2513, 0.2513, 0.256], ["Au", "1c", 0.5, 0.5, 0]], "relaxed_in": "r²SCAN", "before_relaxation": {"source": "a calculated one from the Alexandria database", "space_group": "P4/mmm", "cell": {"a": 5.654, "c": 8.072}, "sites": [["Y", "1a", 0, 0, 0], ["Pd", "1b", 0, 0, 0.5], ["Pd", "1d", 0.5, 0.5, 0.5], ["Pd", "2e", 0, 0.5, 0.5], ["Pd", "2f", 0, 0.5, 0], ["Pd", "8r", 0.2514, 0.2514, 0.2561], ["Au", "1c", 0.5, 0.5, 0]]}}, "notes_on_the_results": {"notes": ["The relaxed crystal is itself among the listed phases, one from Alexandria.", "Weak moments appear on a coarse mesh of k-points, but not on the finest."]}, "run_times": {"relaxation_and_ground_state": ["The learned potential PET-MAD, first guess at the structure, which DFT may not use (16 atoms): 9 s on 4 vCPUs (AMD EPYC).", "r²SCAN single point, 7 runs (16 atoms): from 14 s (150 k-points, light settings) to 79 s (192 k-points, spin-polarised, light settings) on 4 vCPUs, summing to 4.3 min.", "r²SCAN single point, 14 runs: from 9 s (16 atoms, 200 k-points, spin-polarised, light settings) to 89 s (16 atoms, 864 k-points, spin-polarised) on 16 vCPUs (AMD EPYC), summing to 9.3 min.", "r²SCAN relaxation, 2 runs (16 atoms, 150 k-points, spin-polarised, 4 steps): 23 to 28 s each on 16 vCPUs (AMD EPYC).", "r²SCAN single point with band energies (16 atoms, 245 k-points, bands at 108 k-points): 18 s on 16 vCPUs (AMD EPYC).", "r²SCAN single point with density of states (16 atoms, 72 k-points, 576-point k-mesh for the density of states): 13 s on 16 vCPUs (AMD EPYC).", "r²SCAN+SOC single point with density of states (16 atoms, 72 k-points, 576-point k-mesh for the density of states): 42 s on 16 vCPUs (AMD EPYC).", "Together these used 3.3 vCPU-hours."]}}